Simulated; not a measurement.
{"formula": "LaY5N6", "space_group": "C2/m", "property": "dielectric response", "method": {"name": "r²SCAN perturbation theory, at 0 K", "program": "dft", "known_error": "In our tests against measurements, in r²SCAN, electronic permittivities of main-group and closed-shell compounds were typically 4% too high (65 crystals), and static ones over 40 were from 6 to 130% too high, the largest worst (8, mostly measured at room temperature)."}, "notes": ["In our tests on crystals that have gaps under 1.5 eV and no Pb or Bi, the electronic permittivity was up to 40% off.", "The indices and the reflectance, at normal incidence, hold well below the gap and above the vibrations, and the polarisability is by Clausius and Mossotti's relation. A single permittivity is a mean over directions, and the single index and the reflectance follow from the mean electronic permittivity. The principal indices are listed lowest first, and the birefringence is their spread.", "Tensors have x along a and y in the plane of a and b, and a Born tensor is that of the atom at its site's listed position, with a row for each direction of the field. An element's sites are numbered in the structure's order.", "The listed frequencies are harmonic, at Γ and transverse, with each degenerate set given once. Stability away from Γ wasn't calculated."], "caution": "Some of these results are doubtful; see the notes after them.", "structure": {"cell": {"a": 6.088, "b": 10.545, "c": 6.08, "beta": 109.48}, "sites": [["La", "2a", 0, 0, 0], ["Y", "2d", 0, 0.5, 0.5], ["Y", "4g", 0, 0.3336, 0], ["Y", "4h", 0, 0.1687, 0.5], ["N", "4i", 0.2591, 0, 0.7449], ["N", "8j", 0.243, 0.328, 0.7453]], "relaxed_in": "r²SCAN", "starting_structure": "a calculated one from the Alexandria database"}, "values": {"static_permittivity": 272, "electronic_permittivity": 10.1, "ionic_permittivity": 262, "refractive_index": 3.17, "principal_refractive_indices": [3.155, 3.175, 3.186], "birefringence": 0.03, "reflectance_below_the_gap": 0.271, "electronic_polarisability_Å3_per_formula_unit": 33.0, "static_permittivity_tensor": [[257, 0, 102], [0, 207, 0], [102, 0, 351]], "electronic_permittivity_tensor": [[10.0, 0, 0.1], [0, 10.1, 0], [0.1, 0, 10.1]], "born_charges_e": [{"site": "La", "mean": 5.24, "tensor": [[5.28, 0, 0.07], [0, 5.29, 0], [0, 0, 5.15]]}, {"site": "Y1", "mean": 4.29, "tensor": [[4.14, 0, -0.12], [0, 4.5, 0], [-0.07, 0, 4.21]]}, {"site": "Y2", "mean": 4.25, "tensor": [[4.15, 0, 0.02], [0, 4.17, 0], [0.04, 0, 4.42]]}, {"site": "Y3", "mean": 4.29, "tensor": [[4.42, 0, 0.07], [0, 4.24, 0], [0.08, 0, 4.21]]}, {"site": "N1", "mean": -4.52, "tensor": [[-4.52, 0, -0.06], [0, -4.47, 0], [-0.06, 0, -4.56]]}, {"site": "N2", "mean": -4.39, "tensor": [[-4.38, -0.02, 0], [0, -4.42, 0.01], [-0.01, 0.02, -4.38]]}], "infrared_active_frequencies_cm-1": [74, 105, 108, 119, 122, 136, 159, 176, 199, 224, 232, 291, 326, 343, 374, 385, 466, 473], "permittivity_that_each_adds": [133, 51.5, 59.6, 1.63, 4.13, 3.72, 3.74, 0.52, 0.65, 0.99, 1.09, 0.28, 0.29, 0.19, 0.38, 0.23, 0.01, 0.08], "other_optical_frequencies_cm-1": [137, 158, 178, 186, 232, 237, 331, 339, 359, 370, 388, 403, 469, 478, 559], "highest_polar_longitudinal_frequency_cm-1": 540}, "ground_state": {"method": "r²SCAN", "program": "dft", "energy_above_hull_meV_per_atom": 35, "magnetic_order": "none"}, "notes_on_the_results": {"notes": ["The least direct gap is only 0.72 eV in r²SCAN, whose gaps are usually too narrow, so the electronic permittivity and the figures that grow with it may be too large. In our tests r²SCAN's ε∞ was 7% above measurement in GaAs, but 29% in Cu₂O, whose band edge has d states.", "Of the 262 that the ions add to the mean permittivity, 133 comes from the vibration at 74 cm⁻¹ (kinetic energy 84% N), 59.6 from that at 108 cm⁻¹ (76% N, 12% Y and 11% La) and 51.5 from that at 105 cm⁻¹ (65% N, 19% La and 16% Y). The polar vibrations' mean frequency, weighted by what each adds and taken over inverse squares, is 87 cm⁻¹.", "The lowest optical vibration's kinetic energy is 84% N, and the highest one's 100% N.", "The structure's symmetry forbids piezoelectricity.", "The remaining notes are on the crystal's structure and ground state.", "At its size, the gap in r²SCAN is typically 20 to 40% too narrow, by our tests, and can be under half the real one."]}, "run_times": {"this_property": ["r²SCAN DFPT Γ-point phonons, permittivity and Born charges with their ground state (12 atoms, 6×6×6 k-mesh, further k-points of its own for the field's response): 2.4 min on 16 vCPUs (Intel Xeon).", "r²SCAN DFPT Γ-point phonons with their ground state (12 atoms, 840 k-points): 76 min on 16 vCPUs (Intel Xeon).", "Together these used 21 vCPU-hours."]}}